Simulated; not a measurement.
{"formula": "ZrAgAu", "space_group": "P2_1/m", "property": "electric field gradients and quadrupole couplings", "method": {"name": "r²SCAN", "program": "dft", "known_error": "These runs use the DFT code's usual PAW data, as the ground state did."}, "notes": ["The gradients are for atoms at rest. Vzz is the tensor's principal value of largest size. A coupling is the size of eQVzz/h, for the isotope's tabulated quadrupole moment Q (Stone, IAEA, INDC(NDS)-0833, 2021).", "Spin–orbit coupling is left out, which can move the gradients at and beside Au. In our tests it moved some heavy elements' by next to nothing, and Bi's in Bi₂Se₃ by over half.", "The gradients are those of the magnetic state, whose order, uneven filling of the orbitals or slight distortion can give a site a gradient or an asymmetry that the structure's symmetry forbids. Where it makes a site's atoms differ, the largest is given. An NQR line leaves out the hyperfine field of that order, which would split it.", "The remaining notes are on the crystal's structure and ground state.", "r²SCAN can give a metal moments that are too large, or that the real one lacks, and can choose the wrong order."], "caution": "Some of these results are doubtful; see the notes after them.", "values": {"sites": {"Zr": {"Vzz_1e21_V_per_m2": 2.84, "asymmetry": 0.46, "isotope": "91Zr", "quadrupole_coupling_size_MHz": 12.1, "highest_NQR_line_MHz": 3.5}, "Ag": {"Vzz_1e21_V_per_m2": -0.45, "asymmetry": 0.7}, "Au": {"Vzz_1e21_V_per_m2": -5.11, "asymmetry": 0.75, "Vzz_axis": "at 61° to its shortest bond (to Zr)", "isotope": "197Au", "quadrupole_coupling_size_MHz": 67.6, "highest_NQR_line_MHz": 36.8}}}, "structure": {"cell": {"a": 5.077, "b": 4.99, "c": 5.082, "beta": 119.09}, "sites": [["Zr", "2e", 0.02, 0.25, 0.2246], ["Ag", "2e", 0.3551, 0.25, 0.8819], ["Au", "2e", 0.6786, 0.25, 0.5409]], "relaxed_in": "r²SCAN", "starting_structure": "a calculated one from the Alexandria database"}, "ground_state": {"method": "r²SCAN", "program": "dft", "energy_above_hull_meV_per_atom": 26, "magnetic_order": "antiferromagnetic", "kind_of_order_is_decided_in_this_method": false}, "notes_on_the_results": {"notes": ["By Löwdin's projections in the DFT code, Au's d orbitals hold 9.56 electrons, and dxy + dx²−y² − (dxz + dyz)/2 − dz² is +0.04, with z along the axis of Vzz. These counts move charge from anions to cations, so they compare only between sites with like neighbours, and to about 0.03 electron. A positive imbalance makes Vzz more positive, but uneven p orbitals, which aren't counted, often outweigh it.", "The gradient at Au is less sure than the known error says. Those of linear gold(I) were 11 to 38% too small, and those of square-planar gold(III) up to 1.9 mm/s off, most of all where the measured one is near zero.", "At Zr and Ag, a coarser mesh of k-points may change the gradient by up to a quarter, or by 0.04 × 10²¹ V/m² where it is small.", "The remaining notes are on the crystal's structure and ground state.", "The magnetic order is undecided, since the lowest states are too close to rank with confidence."]}, "run_times": {"this_property": ["r²SCAN single point with electric field gradients (12 atoms, 810 k-points, spin-polarised): 4.0 min on 16 vCPUs (Intel Xeon).", "r²SCAN single point with electric field gradients on a coarser k-mesh as a check (12 atoms, 392 k-points, spin-polarised): 57 s on 16 vCPUs (Intel Xeon).", "r²SCAN single point (12 atoms, 400 k-points, spin-polarised): 42 s on 16 vCPUs (AMD EPYC).", "Together these used 90 vCPU-minutes."]}}